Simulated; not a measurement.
{"formula": "Y3MgO", "space_group": "Pm-3m", "property": "orbital make-up of the electronic states", "method": {"name": "r²SCAN, with Löwdin's projections of the states", "program": "our DFT code", "known_error": "In our tests on 61 crystals, our DFT code and VASP agreed within 0.05 eV on a centre and 1 point on a share nine times in ten, but another choice of orbitals often changes a share by 10 to 60% of itself, and typically moves a centre by 0.1 eV, or by 0.3 for an early metal's d and 0.7 for a metal's p."}, "notes": ["Our DFT code projects the states on free atoms' orbitals, made orthogonal by Löwdin's method, and our own script averages over energy, so counts and shares are approximate.", "A shell's centre is the mean energy of the middle 80% of its filled states, over all its element's atoms, and its marks are the means around their 10% and 90% points. Its count includes its share of the bonds, so a formally empty shell has one too.", "What a shell has below the lowest energy that is counted, as in the 2s bands of N, O and F, is left out, so its count can be short.", "Energies are from the Fermi level, and states are counted down to −12 eV. A shell may have gaps between its marks, so its centre is a mean and needn't be a level. Weight in a distant band can pull a mark far out, and the centre too.", "Densities of states are of both spins, and are converged to about 5%, except beside narrow peaks and in dips. Those at the Fermi level are averaged over about 0.1 eV, so beside a steep edge they take in its tail.", "The rest of the states lies in shells that aren't named, such as most elements' outer s, or in no orbital, as between the atoms. Most metals' empty p shells aren't projected on, so their neighbours' counts and shares take in part of that weight.", "The d shell of Y is wide enough to take in part of the neighbours' states, so its weight in the filled states and at the Fermi level can be too high."], "structure": {"cell": {"a": 4.835}, "sites": [["Y", "3c", 0, 0.5, 0.5], ["Mg", "1a", 0, 0, 0], ["O", "1b", 0.5, 0.5, 0.5]], "relaxed_in": "r²SCAN", "starting_structure": "a calculated one from the Alexandria database"}, "values": {"filled_shells": {"Y 4d": {"electrons_per_atom": 2.2, "centre_eV": -1.39, "lower_mark_eV": -5.4, "upper_mark_eV": -0.3}, "O 2p": {"electrons_per_atom": 4.9, "centre_eV": -6.16, "lower_mark_eV": -6.8, "upper_mark_eV": -5.5}}, "states_at_the_fermi_level_per_eV_per_atom": 0.45, "mean_states_per_eV_per_atom_in_ranges_from_the_fermi_level": {"−1.5 to 0 eV": 0.73, "−0.3 to 0 eV": 0.48, "0 to 0.3 eV": 0.49, "0 to 1.5 eV": 0.75}, "shares_at_the_fermi_level_percent": {"Y 4d": 94, "O 2p": 1, "the rest": 5}, "states_at_the_fermi_level_per_eV_per_atom_of_its_element": {"Y 4d": 0.71, "O 2p": 0.021}}, "ground_state": {"method": "r²SCAN", "program": "our DFT code", "energy_above_hull_meV_per_atom": 28, "magnetic_order": "none"}, "notes_on_the_results": {"notes": ["Within 1.5 eV of the Fermi level the density of states, per eV and atom and averaged over about 0.1 eV, is highest (1.56) at −0.50 eV. It stays above half of that from −0.68 to −0.33 eV. Within 1.5 eV of the Fermi level it is lowest (0.45) at −0.05 eV."]}, "run_times": {"this_property": ["Our DFT code, r²SCAN single point with density of states (5 atoms, 8×8×8 k-mesh, 14×14×14 k-mesh for the density of states): 12 s on 4 vCPUs (AMD EPYC)."]}}